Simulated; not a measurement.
{"formula": "CsAgBiCl6", "space_group": "C2", "property": "effective masses", "method": {"name": "r²SCAN+rVV10 without spin–orbit coupling or phonons, as the bare bands' conductivity masses, averaged over each edge's carriers at 300 K", "program": "The DFT code and BoltzTraP2 26.3.1"}, "notes": ["A carrier's mass is the harmonic mean over directions.", "The distance to the next band is the least at one k-point, among the states within 0.1 eV of the edge.", "The moments are held in their order, which a real crystal may have lost at 300 K. Another order, even of nearly the same energy, can halve or double a heavy mass.", "Values are capped at 50 mₑ. A heavier mass is only rough, and the interpolation's noise can make it far too light.", "The remaining notes are on the crystal's structure and ground state.", "Without a U, the gap in r²SCAN+rVV10 of a compound with moments on an open d shell can be several times too narrow.", "r²SCAN+rVV10 can choose the wrong magnetic order, or give one to a crystal that really has none."], "caution": "Some of these results are doubtful; see the notes after them.", "values": {"electron_mass_mₑ": 36, "electron_masses_by_direction_mₑ": {"along b": 22, "along a": 27, "normal to the ab plane": "over 50"}, "electron_density_of_states_mass_mₑ": 13, "effective_density_of_conduction_states_at_300_K_per_cm3": 1.2e+21, "distance_to_the_next_conduction_band_of_its_spin_eV": 3.44, "hole_mass_mₑ": 21, "hole_masses_by_direction_mₑ": {"along b": 14, "at 2° from the normal to the bc plane": 17, "at 2° from c": "over 50"}, "hole_density_of_states_mass_mₑ": 9.2, "effective_density_of_valence_states_at_300_K_per_cm3": 7e+20, "distance_to_the_next_valence_band_of_its_spin_eV": 0.18}, "structure": {"cell": {"a": 7.125, "b": 11.625, "c": 7.58, "beta": 93.67}, "sites": [["Cs", "2a", 0, 0, 0], ["Ag", "2b", 0, 0.6842, 0.5], ["Bi", "2b", 0, 0.3428, 0.5], ["Cl", "4c", 0.1227, 0.5345, 0.7052], ["Cl", "4c", 0.1772, 0.2064, 0.7287], ["Cl", "4c", 0.177, 0.8324, 0.6785]], "relaxed_in": "r²SCAN+rVV10", "starting_structure": "a calculated one from the Alexandria database"}, "ground_state": {"method": "r²SCAN+rVV10", "program": "dft", "energy_above_hull_meV_per_atom": 80, "magnetic_order": "antiferromagnetic", "kind_of_order_is_decided_in_this_method": false}, "notes_on_the_results": {"notes": ["Electrons: 22.3 mₑ along b, 27.3 along a and 340 normal to the ab plane, with a harmonic mean of 35.5. Their density-of-states mass, with all bands and valleys, is 12.9 mₑ. At the edge's own wavevector, the next band of its spin lies 3.58 eV higher. Among the states within 0.1 eV of the edge, that vertical distance falls to about 3.44 eV.", "Holes: 14.5 mₑ along b, 16.7 at 2° from the normal to the bc plane and 58 at 2° from c, with a harmonic mean of 20.6. Their density-of-states mass, with all bands and valleys, is 9.18 mₑ. At the edge's own wavevector, the next band of its spin lies 0.30 eV lower. Among the states within 0.1 eV of the edge, that vertical distance falls to about 0.18 eV.", "The gap of these bands, 0.69 eV, is well under HSE06's, 1.60, so their edges may be other states than the real ones, or have other shapes.", "The magnetic cell is twice as large as the crystal's primitive cell. That folds the bands, so the next band can be the same one, brought from another wavevector.", "The remaining notes are on the crystal's structure and ground state.", "The magnetic order is undecided, since the lowest states are too close to rank with confidence.", "The gap depends on the order: in r²SCAN+rVV10 and on the same k-points, another state, with a net moment of 1.0 μB per formula unit, has a gap that is 0.11 eV narrower."], "on_the_method": {"known_error": "We have no test on magnets or on bands as narrow as its electrons' and holes', whose masses depend strongly on the functional, and whose real carriers often hop as small polarons."}}, "run_times": {"this_property": ["r²SCAN+rVV10 single point with band energies, 4 runs (18 atoms, 80 k-points, spin-polarised): from 29 s (bands at 66 k-points) to 3.3 min (bands at 320 k-points) on 16 vCPUs, summing to 7.8 min.", "BoltzTraP2, band interpolation and Boltzmann transport (18 atoms, 10 bands, 60 irreducible k-points): 3 s on 4 vCPUs (AMD EPYC).", "Together these used 2.1 vCPU-hours."]}}